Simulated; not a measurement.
{"formula": "Fe2V3O8", "space_group": "Cmc2_1", "property": "orbital make-up of the electronic states", "method": {"name": "r²SCAN+U (U = 2.5 eV on Fe and 1 eV on V), with Löwdin's projections of the states", "program": "our DFT code", "known_error": "In our tests on eleven compounds of Cr to Ni, VASP's U, which acts on other orbitals than our DFT code's, gave the d states 1 to 9 points more of the valence edge, in one made the lowest empty state another band's, and moved the d states' centre up by up to 0.4 eV and the anion's p down by up to 0.6 in the five where those were compared, while another choice of orbitals often changes a share by 10 to 60% of itself."}, "notes": ["Our DFT code projects the states on free atoms' orbitals, made orthogonal by Löwdin's method, and our own script averages over energy, so counts and shares are approximate.", "A shell's centre is the mean energy of the middle 80% of its filled states, over all its element's atoms, and its marks are the means around their 10% and 90% points. Its count includes its share of the bonds, so a formally empty shell has one too.", "What a shell has below the lowest energy that is counted, as in the 2s bands of N, O and F, is left out, so its count can be short.", "Energies are from the valence-band top, and states are counted down to −12 eV. A shell may have gaps between its marks, so its centre is a mean and needn't be a level. Weight in a distant band can pull a mark far out, and the centre too.", "The U lowers the filled states of the shell that it acts on and raises the empty ones, so these figures depend on its size.", "The shares of the highest filled and the lowest empty state are means over any states that are degenerate with them. Those within 0.3 eV can differ, since a flatter band nearby can outweigh that state.", "The rest of the states lies in shells that aren't named, such as most elements' outer s, or in no orbital, as between the atoms. Most metals' empty p shells aren't projected on, so their neighbours' counts and shares take in part of that weight.", "The remaining notes are on the crystal's structure and ground state.", "In our tests on oxides, the gap in r²SCAN with a U missed measured ones by 0.5 eV on average, and was about as often too wide as too narrow.", "r²SCAN+U can choose the wrong magnetic order, or give one to a crystal that really has none.", "With a U, an order of the d orbitals can distort a crystal far more than it really does."], "caution": "The crystal's structure or ground state is in some doubt; see the notes after the results.", "structure": {"cell": {"a": 5.958, "b": 9.959, "c": 9.265}, "sites": [["Fe", "4a", 0, 0.1669, 0], ["Fe", "4a", 0, 0.172, 0.3951], ["V", "4a", 0, 0.3468, 0.7209], ["V", "8b", 0.2454, 0.4212, 0.2095], ["O", "4a", 0, 0.0125, 0.8426], ["O", "4a", 0, 0.1741, 0.6021], ["O", "4a", 0, 0.3302, 0.1176], ["O", "4a", 0, 0.494, 0.8291], ["O", "8b", 0.224, 0.2438, 0.8444], ["O", "8b", 0.2498, 0.0827, 0.1063]], "relaxed_in": "r²SCAN+U (U = 2.5 eV on Fe and 1 eV on V)", "starting_structure": "a calculated one from the Materials Project"}, "values": {"filled_shells": {"Fe 3d": {"electrons_per_atom": 5.7, "centre_eV": -7.02, "lower_mark_eV": -8.3, "upper_mark_eV": -3.2}, "V 3d": {"electrons_per_atom": 3.1, "centre_eV": -3.1, "lower_mark_eV": -6.4, "upper_mark_eV": -0.2}, "O 2p": {"electrons_per_atom": 5.0, "centre_eV": -4.57, "lower_mark_eV": -6.9, "upper_mark_eV": -2.7}}, "shares_within_0.3_eV_of_the_valence_band_top_percent": {"V 3d": 75, "O 2p": 19, "Fe 3d": 4, "the rest": 2}, "shares_within_0.3_eV_of_the_conduction_band_bottom_percent": {"V 3d": 57, "Fe 3d": 31, "O 2p": 11, "the rest": 2}, "shares_of_the_highest_filled_state_percent": {"V 3d": 66, "O 2p": 24, "Fe 3d": 7, "the rest": 2}, "shares_of_the_lowest_empty_state_percent": {"V 3d": 61, "Fe 3d": 22, "O 2p": 15, "the rest": 2}}, "ground_state": {"method": "r²SCAN+U", "program": "our DFT code", "energy_above_hull_meV_per_atom": 20, "magnetic_order": "antiferromagnetic"}, "notes_on_the_results": {"notes": ["The remaining notes are on the crystal's structure and ground state.", "The crystal's relaxation began in space group P6_3mc with 26 atoms in the primitive cell, and didn't keep that symmetry.", "The electrons with a U may settle in several states, and this is the lowest that a search found in this cell."]}, "run_times": {"this_property": ["Our DFT code, r²SCAN+U single point with density of states (26 atoms, 144 k-points, 726-point k-mesh for the density of states, spin-polarised): 4.7 min on 16 vCPUs (AMD EPYC)."]}}